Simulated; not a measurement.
{"formula": "CdTe", "space_group": "P6_3mc", "property": "point defect", "of": {"defect": "Li on Cd's site"}, "method": {"name": "HSE06 supercell at one k-point, with the atoms held where r²SCAN+rVV10 left them after a search in PBEsol, and corrected for its size", "program": "VASP 6.6.1, with our DFT code for the band gap and the permittivities, and pydefect 0.10.1 for the correction", "known_error": "Only two deep acceptors' levels were checked, which were 0.06 and 0.13 eV deeper than measured."}, "notes": ["Charges from +1 to −1 were calculated, in a supercell of 48 atoms whose images lie 11.9 Å apart. There, at one mean-value k-point, away from Γ, VASP relaxed eight defect structures with PBEsol, and then, with r²SCAN+rVV10, the best at each charge that the defect held. A relaxation stops, often at its first step in the second functional, once it is predicted to gain under 4 meV more in the first or 8 meV in the second, and that gain is counted. One that runs out of steps may have up to 50 meV left. The size correction (after Kumagai and Oba) uses a static permittivity of 10.0 to 10.4 by axis.", "Only the nearest neighbours are listed, so longer bonds may be left out.", "A shallow level's depth isn't the hybrid's own, since the model takes its mass and permittivity from the study in r²SCAN.", "The remaining notes are on the crystal's structure and ground state.", "The gap in r²SCAN+rVV10 is typically 20 to 30% too narrow, by our tests.", "With spin–orbit coupling a gap in r²SCAN+rVV10 is usually too narrow, so it needn't be nearer the real one than the gap without."], "caution": "Some of these results are doubtful; see the notes after them.", "values": {"host_band_gap_eV": 1.61, "stable_charges": [0, -1], "transition_levels": [{"charges": "0/-1", "above_valence_band_eV": 0.07, "below_conduction_band_eV": 1.54, "kind": "shallow acceptor"}]}, "measured": ["Measured on CdTe (F-43m): defect level above the valence band 57.8 meV (for Li, substitutional acceptor, photoluminescence).", "Measured on CdTe (F-43m): defect level above the valence band 0.0578 eV (for Li, acceptor).", "Measured on CdTe (F-43m): defect level above the valence band 57.8 meV (for Li, acceptor, substitutional, photoluminescence).", "Measured on CdTe (F-43m): defect level above the valence band 58 meV, or 0.058 eV (for Li, acceptor, Cd site, photoluminescence).", "Measured on CdTe (F-43m): defect level above the valence band 58 meV (for Li, shallow acceptor, Cd site)."], "structure": {"cell": {"a": 4.605, "c": 7.55}, "sites": [["Cd", "2b", "1/3", "2/3", 0], ["Te", "2b", "1/3", "2/3", 0.3742]], "relaxed_in": "r²SCAN+rVV10", "starting_structure": "a calculated one from the Materials Project"}, "ground_state": {"method": "r²SCAN+rVV10", "program": "our DFT code", "energy_above_hull_meV_per_atom": 0, "magnetic_order": "none"}, "notes_on_the_results": {"notes": ["VASP then ran HSE06 on three of the defect's structures and on the perfect cell, with the atoms held. Those are the states that were stable in r²SCAN or might become so, and the hybrid hasn't tested any other charge. The valence-band top is the perfect cell's highest level, moved by r²SCAN's step from its k-point to the true top, and the gap of 1.6 eV is HSE06's by our DFT code. These values leave out spin–orbit coupling, which narrows the ground state's gap by 0.26 eV.", "As the Fermi level rises through the gap, the defect's charge goes from 0 to −1. (0/−1) is shallow: no deeper state of its hole was found, and a hydrogen-like model with a calculated band mass of 0.54 free-electron masses binds it by roughly 0.072 eV. No positive state was found to be stable in the gap (though +1 misses by only 0.07 eV).", "Counting from the valence-band top, the study from r²SCAN+rVV10's energies, in the same gap, has (0/−1) shallow, about 0.072 eV from the valence-band top by a hydrogen-like model.", "At a charge of −1, it has 4 Te at 2.74 Å, where Cd had 4 Te at 2.82 Å.", "In HSE06 some of the charge is in a band at a charge of 0, so that state is left out.", "These further numbers aren't settled. A state at a charge of 0 isn't counted, since some of the charge is in a band. If it is counted, then by HSE06's own states, at +1, 0 and −1, (0/−1) lies 0.06 eV above the valence-band top. The energy of so spread a hole depends on the cell. At its one k-point, the perfect crystal's highest filled level lies 0.20 eV below the valence-band top, and the hole gains up to 0.08 eV by exchange with itself.", "Another form of this crystal is 3 meV per atom lower, so this one may be unstable to a distortion that this supercell can't hold."]}, "run_times": {"this_property": ["Our DFT code, r²SCAN single point, 2 runs (4 atoms): 6 s (75 k-points) and 7 s (320 k-points) on 4 vCPUs (AMD EPYC).", "Our DFT code, r²SCAN single point with band energies, 3 runs (4 atoms): from 6 s (75 k-points, bands at 3 k-points) to 10 s (75 k-points, bands at 60 k-points) on 4 vCPUs, summing to 22 s.", "Our DFT code, HSE06 single point (4 atoms, 144 k-points): 20 s on 16 vCPUs (AMD EPYC).", "Our DFT code, r²SCAN DFPT Γ-point phonons, permittivity and Born charges with their ground state (4 atoms, 196 k-points, 600-point k-mesh for the density and further k-points of its own for the field's response): 91 s on 4 vCPUs (AMD EPYC).", "pydefect, finite-size charge corrections, 9 runs: 2 to 3 s each on 4 vCPUs, summing to 20 s.", "Its runs, timed or not, include those on the perfect crystal, and the semilocal search for the defect's structures."]}}